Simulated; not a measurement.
{"formula": "RbHgBeF6", "space_group": "C2", "property": "effective masses", "method": {"name": "r²SCAN without spin–orbit coupling or phonons, as the bare bands' conductivity masses, averaged over each edge's carriers at 300 K", "program": "The DFT code and BoltzTraP2 26.3.1"}, "notes": ["A carrier's mass is the harmonic mean over directions.", "The distance to the next band is the least at one k-point, among the states within 0.1 eV of the edge.", "Spin–orbit coupling on its heavy atoms can change the masses markedly.", "The moments are held in their order, which a real crystal may have lost at 300 K. Another order, even of nearly the same energy, can halve or double a heavy mass.", "Values are capped at 50 mₑ. A heavier mass is only rough, and the interpolation's noise can make it far too light.", "The remaining notes are on the crystal's structure and ground state.", "r²SCAN can choose the wrong magnetic order, or give one to a crystal that really has none."], "caution": "Some of these results are doubtful; see the notes after them.", "structure": {"cell": {"a": 5.389, "b": 9.197, "c": 5.885, "beta": 92.06}, "sites": [["Rb", "2a", 0, 0, 0], ["Hg", "2b", 0, 0.2916, 0.5], ["Be", "2b", 0, 0.6155, 0.5], ["F", "4c", 0.1822, 0.5164, 0.3772], ["F", "4c", 0.1612, 0.7127, 0.6672], ["F", "4c", 0.1703, 0.2895, 0.8064]], "relaxed_in": "r²SCAN", "starting_structure": "a calculated one from the Alexandria database"}, "values": {"electron_mass_mₑ": 24, "electron_masses_by_direction_mₑ": {"along a": 11, "normal to the ab plane": 32, "along b": "over 50"}, "electron_density_of_states_mass_mₑ": 14, "effective_density_of_conduction_states_at_300_K_per_cm3": 1.3e+21, "distance_to_the_next_conduction_band_of_its_spin_eV": 4.25, "hole_mass_mₑ": 24, "hole_masses_by_direction_mₑ": {"at 12° from a": 14, "at 12° from the normal to the ab plane": 21, "along b": "over 50"}, "hole_density_of_states_mass_mₑ": 12, "effective_density_of_valence_states_at_300_K_per_cm3": 9.8e+20, "distance_to_the_next_valence_band_of_its_spin_eV": 0.5}, "ground_state": {"method": "r²SCAN", "program": "dft", "energy_above_hull_meV_per_atom": 49, "magnetic_order": "antiferromagnetic"}, "notes_on_the_results": {"notes": ["Electrons: 11.3 mₑ along a, 31.6 normal to the ab plane and 220 along b, with a harmonic mean of 24.0. Their density-of-states mass, with all bands and valleys, is 13.9 mₑ. At the edge's own wavevector, the next band of its spin lies 5.13 eV higher. Among the states within 0.1 eV of the edge, that vertical distance falls to about 4.25 eV.", "Holes: 14.1 mₑ at 12° from a, 20.6 at 12° from the normal to the ab plane and 130 along b, with a harmonic mean of 23.5. Their density-of-states mass, with all bands and valleys, is 11.5 mₑ. At the edge's own wavevector, the next band of its spin lies 0.67 eV lower. Among the states within 0.1 eV of the edge, that vertical distance falls to about 0.50 eV.", "The gap of these bands, 0.73 eV, is well under HSE06's, 1.96, so their edges may be other states than the real ones, or have other shapes.", "The magnetic cell is twice as large as the crystal's primitive cell. That folds the bands, so the next band can be the same one, brought from another wavevector.", "The remaining notes are on the crystal's structure and ground state.", "The crystal's relaxation moved far from the starting structure.", "Where a spin is spread over several atoms, as here, the gap in r²SCAN was typically about half of HSE06's in our tests."], "on_the_method": {"known_error": "We have no test on magnets or on bands as narrow as its electrons' and holes', whose masses depend strongly on the functional, and whose real carriers often hop as small polarons."}}, "run_times": {"this_property": ["r²SCAN single point with band energies, 4 runs (18 atoms, 128 k-points, spin-polarised): from 41 s (bands at 62 k-points) to 2.4 min (bands at 320 k-points) on 16 vCPUs, summing to 5.1 min.", "BoltzTraP2, band interpolation and Boltzmann transport (18 atoms, 4 bands, 110 irreducible k-points): 3 s on 4 vCPUs (AMD EPYC).", "Together these used 82 vCPU-minutes."]}}